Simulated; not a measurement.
{"formula": "La11Fe4Ga9", "space_group": "Cmmm", "property": "relaxed structure and formation energy", "method": {"name": "r²SCAN", "program": "dft", "known_error": "On magnetic metals in our tests, it missed measured formation enthalpies by 0.08 eV per atom and volumes by 2% on average. Its competing phases and elements may have used any of our builds. Put on one zero, their energies agreed within 0.13 meV per atom in nine of ten, but about one magnetic run in fifty ended in another state."}, "notes": ["The hull is built from a list of measured and predicted phases of these elements, in the same method. Most of those were relaxed by a learned potential and then loosely by DFT, which in a few left the potential's cell as it was.", "In our tests the cohesive energies of 22 transition metals missed by 0.4 eV per atom on average, and a compound carries its elements' errors in proportion.", "The states at the Fermi level are averaged over about 0.1 eV.", "A label such as La1 counts that element's sites, in the structure's order.", "The formation energy is relative to double hcp La, ferromagnetic bcc Fe and α-Ga.", "Our list of phases has no other structure of this formula, so none was compared.", "r²SCAN puts the magnetic metals Cr, Fe and Co too low in energy beside many of their compounds, so one that has been made can seem unstable, most of all where that element is among its competing phases. In our tests, the formation energies of CoSb, Co₂P, Zr₂Co, HfCo₂, FeGe, FeSi and Cr₃Si lay about 0.1 to 0.2 eV per atom above measured ones, but those of Pt's alloys with Cr or Fe (CrPt₃, FePt, FePt₃ and Fe₃Pt) lay about as far below.", "r²SCAN can give a metal moments that are too large, or that the real one lacks, and can choose the wrong order."], "structure": {"cell": {"a": 14.159, "b": 21.325, "c": 3.916}, "sites": [["La", "2a", 0, 0, 0], ["La", "4g", 0.3106, 0, 0], ["La", "4i", 0, 0.1689, 0], ["La", "4i", 0, 0.3758, 0], ["La", "8p", 0.238, 0.1731, 0], ["Fe", "8q", 0.1586, 0.3956, 0.5], ["Ga", "2c", 0.5, 0, 0.5], ["Ga", "8q", 0.0981, 0.2733, 0.5], ["Ga", "8q", 0.1554, 0.0677, 0.5]], "relaxed_in": "r²SCAN", "before_relaxation": {"source": "a guess, made by putting other elements into a known structure and scaling its cell", "space_group": "Cmmm", "cell": {"a": 14.549, "b": 21.742, "c": 3.715}, "sites": [["La", "2a", 0, 0, 0], ["La", "4g", 0.3137, 0, 0], ["La", "4i", 0, 0.1615, 0], ["La", "4i", 0, 0.3752, 0], ["La", "8p", 0.2478, 0.1695, 0], ["Fe", "8q", 0.1558, 0.3974, 0.5], ["Ga", "2c", 0.5, 0, 0.5], ["Ga", "8q", 0.1003, 0.2658, 0.5], ["Ga", "8q", 0.1524, 0.0687, 0.5]]}}, "values": {"formation_energy_eV_per_atom": -0.346, "energy_above_hull_meV_per_atom": 185, "cohesive_energy_eV_per_atom": 3.99, "band_gap_eV": 0.0, "states_at_fermi_level_per_eV_per_atom": 0.75, "unenhanced_sommerfeld_coefficient_mJ_per_K2_per_mol_of_atoms": 1.77, "density_g_per_cm3": 6.68, "volume_Å3_per_atom": 24.63, "magnetic_order": "antiferromagnetic", "kind_of_order_is_decided_in_this_method": true, "net_moment_μB_per_formula_unit": 0.0, "dimensions_of_bonding": 3, "is_polar": false, "nearest_neighbours_Å": {"Fe–Ga": 2.74, "La–Fe": 2.85, "La–Ga": 3.2}, "neighbours": {"La1": "8 Ga at 3.28 Å and 4 La (2 at 3.60 and 2 at 3.92 Å)", "La2 and La4": "4 Fe at 3.00 to 3.01 Å, 6 Ga at 3.25 to 3.32 Å and 6 La at 3.77 to 3.92 Å", "La3": "8 Ga (4 at 3.27 and 4 at 3.65 Å) and 5 La (2 at 3.37, 1 at 3.60 and 2 at 3.92 Å)", "La5": "2 Fe at 2.85 Å (87° apart), 6 Ga (2 at 3.20, 2 at 3.24 and 2 at 3.51 Å) and 6 La (2 at 3.30 to 3.37 and 4 at 3.83 to 3.92 Å)", "Fe": "3 Ga (1 at 2.74, 1 at 2.75 and 1 at 3.16 Å) and 6 La (2 at 2.85, 2 at 3.00 and 2 at 3.01 Å)", "Ga1": "4 Fe at 3.16 Å and 8 La (4 at 3.29 and 4 at 3.32 Å) [distorted cuboctahedron]", "Ga2 and Ga3": "1 Fe at 2.74 to 2.75 Å, 1 Ga at 2.78 to 2.89 Å and 8 La at 3.20 to 3.65 Å"}, "shortest_distances_of_other_pairs_Å": {"Fe–Fe": 3.92}, "lowest_mixture_of_other_formulas": [{"formula": "LaGa", "space_group": "Cmcm", "share_of_atoms": 0.5, "formation_energy_eV_per_atom": -0.69, "structure_is_from": "the Materials Project"}, {"formula": "La5Ga3", "space_group": "P4/ncc", "share_of_atoms": 0.333, "formation_energy_eV_per_atom": -0.557, "structure_is_from": "the Materials Project"}, {"formula": "Fe", "share_of_atoms": 0.167}], "energy_above_that_mixture_meV_per_atom": 185}, "notes_on_the_results": {"notes": ["DFT reaches this structure both by itself and after a learned potential has taken the relaxation's first steps. No distortion of lower symmetry was looked for, except any that an order of spins or orbitals brings, so the crystal may be unstable against one."]}, "run_times": {"relaxation_and_ground_state": ["The learned potential PET-OMat, first guess at the structure, which DFT may not use (24 atoms): 8 s on 4 vCPUs (Intel Xeon).", "r²SCAN single point, 3 runs (24 atoms): from 36 s (56 k-points, light settings) to 52 s (24 k-points, spin-polarised) on 4 vCPUs (Intel Xeon), summing to 2.3 min.", "r²SCAN single point, 21 runs (spin-polarised): from 14 s (24 atoms, 90 k-points, light settings) to 95 s (24 atoms, 168 k-points) on 16 vCPUs, summing to 18 min.", "r²SCAN relaxation, 3 runs (24 atoms, spin-polarised): from 48 s (90 k-points, 6 steps) to 2.9 min (90 k-points, 7 steps) on 16 vCPUs, summing to 4.6 min.", "r²SCAN single point with band energies (24 atoms, 168 k-points, bands at 167 k-points, spin-polarised): 3.4 min on 16 vCPUs (Intel Xeon).", "Together these used 7.1 vCPU-hours."]}}